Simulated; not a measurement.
{"formula": "Rh2TiGa", "space_group": "Fm-3m", "property": "Bader charges", "method": {"name": "r²SCAN, with Bader's analysis of the density", "program": "our DFT code", "known_error": "In our tests on over 100 crystals, our DFT code's and VASP's mean charges of an element differed by 0.01 e in the median, and by about 0.3 e at most, in perchlorates, where our DFT code's match a calculation with all the electrons."}, "notes": ["A Bader charge is not an oxidation state: in a salt it's usually smaller, and in an alloy it also counts how the atoms share the space.", "Our own script averages the atoms' charges, and gives any maximum of the density on a bond between two like atoms of a non-metal or metalloid to those atoms.", "Electrons between the atoms, as in an electride, count as an atom's unless the density has a maximum there."], "caution": "The crystal's structure or ground state is in some doubt; see the notes after the results.", "structure": {"cell": {"a": 6.08}, "sites": [["Rh", "8c", 0.25, 0.25, 0.25], ["Ti", "4a", 0, 0, 0], ["Ga", "4b", 0.5, 0.5, 0.5]], "relaxed_in": "r²SCAN", "starting_structure": "a calculated one from the Open Quantum Materials Database"}, "values": {"mean_charges_e": {"Rh": -0.95, "Ti": 1.52, "Ga": 0.38}, "mean_basin_volumes_Å3": {"Rh": 17.6, "Ti": 9.0, "Ga": 12.0}}, "ground_state": {"method": "r²SCAN", "program": "our DFT code", "energy_above_hull_meV_per_atom": 36, "magnetic_order": "none"}, "notes_on_the_results": {"notes": ["The remaining notes are on the crystal's structure and ground state.", "The crystal lies 36 meV per atom above another structure of this formula, one from OQMD in space group I4/mmm."]}, "run_times": {"this_property": ["Our DFT code, r²SCAN single point with Bader charges (4 atoms, 16×16×16 k-mesh): 10 s on 4 vCPUs (AMD EPYC)."]}}